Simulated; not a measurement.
{"formula": "CaAg", "space_group": "Cmcm", "property": "surface energy and work function", "of": {"face": "(1 1 0)", "termination": "Ag, with Ca at 1.10 Å beneath it as cut"}, "method": {"name": "r²SCAN on a slab", "program": "dft", "known_error": "In our r²SCAN tests, work functions were 0.2 eV too low on average and up to 0.7 (37 faces of 16 crystals), and five elements' mean surface energies within 21% of measurement; compounds' are untested."}, "notes": ["The surface stress is rough: in our test on one face of a metal, it went from 0.8 to 1.9 N/m with the mesh and the thickness.", "The cut breaks 21.6 Ca–Ag (3.18 to 3.19 Å), 7.2 Ag–Ag (2.85 Å) and 7.2 Ca–Ca (3.94 Å) bonds per nm², for the two new faces together.", "The slab is bare and stoichiometric. A learned potential (PET-OMat) chose its cut and starting positions, from which r²SCAN relaxed it. A reconstruction may have been missed, and no other thickness was tried."], "values": {"surface_energy_J_per_m2": 0.84, "work_function_eV": 3.44, "tensile_surface_stress_averaged_over_directions_N_per_m": 0.4, "outer_atoms_move_out_from_slab_middle_A": {"Ag": -0.23}}, "structure": {"cell": {"a": 4.103, "b": 11.287, "c": 4.63}, "sites": [["Ca", "4c", 0, 0.1416, 0.25], ["Ag", "4c", 0, 0.4267, 0.25]], "relaxed_in": "r²SCAN", "starting_structure": "a measured one from the Crystallography Open Database", "slab": {"atoms": 16, "thickness_A": 15.4, "surface_cell": {"a": 4.63, "b": 6.0, "gamma": 90.0}}}, "ground_state": {"method": "r²SCAN", "program": "dft", "energy_above_hull_meV_per_atom": 0, "magnetic_order": "none"}, "notes_on_the_results": {"notes": ["Another cut of this face gives 0.76 J/m²."]}, "run_times": {"this_property": ["The learned potential PET-OMat, first guess at the structure, which DFT may not use (4 atoms): 8 s on 4 vCPUs (AMD EPYC).", "The learned potential PET-OMat, screening and relaxations of candidate slabs, 3 runs (at most 112 atoms): from 18 s (1 face) to 65 s (12 faces) on 16 vCPUs (Intel Xeon), summing to 1.7 min.", "r²SCAN relaxation in a fixed cell, 4 runs (cell with vacuum): from 10 s (12 atoms, 81 k-points, 3 steps) to 20 s (16 atoms, 48 k-points, 4 steps) on 16 vCPUs (AMD EPYC), summing to 59 s.", "r²SCAN single point, 4 runs (cell with vacuum): from 15 s (12 atoms, 168 k-points) to 18 s (12 atoms, 196 k-points) on 16 vCPUs (AMD EPYC), summing to 66 s.", "r²SCAN single point, 3 runs (4 atoms): from 24 s (14×14×14 k-mesh) to 42 s (2,016 k-points) on 4 vCPUs (AMD EPYC), summing to 91 s.", "Together these used 67 vCPU-minutes.", "These runs were for 4 cuts of its faces together."]}}